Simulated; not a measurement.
{"formula": "Mg2VNi9", "space_group": "P4/mmm", "property": "relaxed structure and formation energy", "method": {"name": "r²SCAN", "program": "dft", "known_error": "On magnetic metals in our tests, it missed measured formation enthalpies by 0.08 eV per atom and volumes by 2% on average. Its competing phases and elements may have used any of our builds. Put on one zero, their energies agreed within 0.13 meV per atom in nine of ten, but about one magnetic run in fifty ended in another state."}, "notes": ["A learned potential took the relaxation's first steps, and DFT finished it. No distortion of lower symmetry was looked for, except any that an order of spins or orbitals brings, so the crystal may be unstable against one.", "The hull is built from a list of measured and predicted phases of these elements, in the same method. Most of those were relaxed by a learned potential and then loosely by DFT, which in a few left the potential's cell as it was.", "In our tests the cohesive energies of 22 transition metals missed by 0.4 eV per atom on average, and a compound carries its elements' errors in proportion.", "The states at the Fermi level are averaged over about 0.1 eV.", "A label such as Ni1 counts that element's sites, in the structure's order.", "The formation energy is relative to hcp Mg, bcc V and ferromagnetic fcc Ni.", "Our list of phases has no other structure of this formula, so none was compared.", "r²SCAN can give a metal moments that are too large, or that the real one lacks, and can choose the wrong order."], "caution": "Some of these results are doubtful; see the notes after them.", "structure": {"cell": {"a": 3.57, "c": 10.73}, "sites": [["Mg", "2g", 0, 0, 0.3305], ["V", "1a", 0, 0, 0], ["Ni", "1c", 0.5, 0.5, 0], ["Ni", "2e", 0, 0.5, 0.5], ["Ni", "2h", 0.5, 0.5, 0.3297], ["Ni", "4i", 0, 0.5, 0.1568]], "relaxed_in": "r²SCAN", "before_relaxation": {"source": "a calculated one, made by putting other elements into a structure from the Materials Project or the Crystallography Open Database and relaxing it with the learned potential PET-OMat", "space_group": "P4/mmm", "cell": {"a": 3.602, "c": 10.813}, "sites": [["Mg", "2g", 0, 0, 0.3302], ["V", "1a", 0, 0, 0], ["Ni", "1c", 0.5, 0.5, 0], ["Ni", "2e", 0, 0.5, 0.5], ["Ni", "2h", 0.5, 0.5, 0.33], ["Ni", "4i", 0, 0.5, 0.1565]]}}, "values": {"formation_energy_eV_per_atom": -0.119, "energy_above_hull_meV_per_atom": 39, "cohesive_energy_eV_per_atom": 4.28, "band_gap_eV": 0.0, "states_at_fermi_level_per_eV_per_atom": 0.52, "unenhanced_sommerfeld_coefficient_mJ_per_K2_per_mol_of_atoms": 1.23, "density_g_per_cm3": 7.62, "volume_Å3_per_atom": 11.39, "magnetic_order": "ferromagnetic", "kind_of_order_is_decided_in_this_method": false, "net_moment_μB_per_formula_unit": 2.3, "dimensions_of_bonding": 3, "is_polar": false, "nearest_neighbours_Å": {"Ni–Ni": 2.45, "V–Ni": 2.45, "Mg–Ni": 2.52}, "neighbours": {"Mg": "12 Ni (4 at 2.52, 4 at 2.55 and 4 at 2.58 Å) [cuboctahedron]", "V": "12 Ni (8 at 2.45 and 4 at 2.52 Å) [cuboctahedron]", "Ni1": "8 Ni at 2.45 Å and 4 V at 2.52 Å [cuboctahedron]", "Ni2": "8 Ni (4 at 2.52 and 4 at 2.55 Å) and 4 Mg at 2.55 Å [cuboctahedron]", "Ni3": "4 Mg at 2.52 Å and 8 Ni (4 at 2.55 and 4 at 2.57 Å) [cuboctahedron]", "Ni4": "2 V at 2.45 Å, 8 Ni (2 at 2.45, 4 at 2.52 and 2 at 2.57 Å) and 2 Mg at 2.58 Å [cuboctahedron]"}, "shortest_distances_of_other_pairs_Å": {"Mg–V": 3.55, "Mg–Mg": 3.57, "V–V": 3.57}, "lowest_mixture_of_other_formulas": [{"formula": "MgNi2", "space_group": "P6_3/mmc", "share_of_atoms": 0.5, "formation_energy_eV_per_atom": -0.167, "structure_is_from": "the Materials Project"}, {"formula": "VNi3", "space_group": "I4/mmm", "share_of_atoms": 0.333, "formation_energy_eV_per_atom": -0.223, "structure_is_from": "the Materials Project"}, {"formula": "Ni", "share_of_atoms": 0.167}], "energy_above_that_mixture_meV_per_atom": 39}, "notes_on_the_results": {"notes": ["The magnetic order is undecided, since the lowest states are too close to rank with confidence."]}, "run_times": {"relaxation_and_ground_state": ["The learned potential PET-OMat, first guess at the structure, which DFT may not use (12 atoms): 10 s on 4 vCPUs (AMD EPYC).", "r²SCAN single point, 6 runs (12 atoms): from 9 s (324 k-points, light settings) to 29 s (400 k-points, spin-polarised, light settings) on 4 vCPUs, summing to 1.8 min.", "r²SCAN single point, 3 runs (spin-polarised): from 9 s (12 atoms, 600 k-points) to 53 s (24 atoms, 162 k-points, light settings) on 16 vCPUs, summing to 95 s.", "r²SCAN relaxation (12 atoms, 288 k-points, spin-polarised, 5 steps): 45 s on 4 vCPUs (Intel Xeon Platinum 8488C).", "r²SCAN single point, 3 runs (12 atoms, 324 k-points, spin-polarised, light settings): 35 to 85 s each on 4 vCPUs, summing to 3.2 min.", "r²SCAN single point, 9 runs (spin-polarised): from 17 s (12 atoms, 324 k-points, light settings) to 20 min (24 atoms, 192 k-points, light settings) on 16 vCPUs, summing to 40 min.", "r²SCAN single point, 2 runs (24 atoms, 200 k-points, spin-polarised, light settings): 2.4 to 2.5 min each on one H100 GPU.", "r²SCAN single point, with its SCF unconverged (12 atoms, 324 k-points, spin-polarised, light settings): 5.6 min on 4 vCPUs (Intel Xeon 6975P-C).", "r²SCAN single point, 2 runs (24 atoms, spin-polarised): 27 s (162 k-points, light settings) and 53 s (392 k-points) on 16 vCPUs (AMD EPYC).", "r²SCAN single point (12 atoms, 784 k-points, spin-polarised): 78 s on 4 vCPUs (Intel Xeon Platinum 8488C).", "r²SCAN relaxation, 2 runs (24 atoms, 144 k-points, spin-polarised, 4 steps): 4.5 min each on 16 vCPUs (Intel Xeon).", "r²SCAN single point with band energies (12 atoms, 784 k-points, bands at 170 k-points, spin-polarised): 14 s on 16 vCPUs (AMD EPYC).", "Together these used 15 vCPU-hours and 4.9 min of an H100."]}}